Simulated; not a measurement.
{"formula": "Eu2W3O12", "space_group": "C2/c", "property": "a calculation that gave no result", "of": {"calculation": "magnetocrystalline anisotropy", "settings": {"functional": "r2SCAN", "self-consistent": true}}, "method": {"name": "magnetocrystalline anisotropy, for the crystal as relaxed in r²SCAN", "program": "dft"}, "notes": ["The remaining notes are on the crystal's structure and ground state.", "r²SCAN puts Eu's filled 4f levels too high, which narrows the gap of a compound of divalent Eu or closes it, and its volume can be 5% too small. It also binds trivalent Eu too weakly, by about 0.6 eV for each Eu atom beyond its usual error, in our test against measurement.", "Beside the open 4f shell of trivalent Ce, Eu or Yb, the gap in r²SCAN usually opens at the 4f levels, and was 4 to 8 times too narrow in our tests on five oxides.", "r²SCAN can choose the wrong magnetic order, or give one to a crystal that really has none."], "caution": "The crystal's structure or ground state is in some doubt; see the notes after the results.", "structure": {"cell": {"a": 7.68, "b": 11.411, "c": 11.499, "beta": 109.36}, "sites": [["Eu", "8f", 0.1642, 0.1234, 0.0926], ["W", "4e", 0, 0.8679, 0.25], ["W", "8f", 0.1458, 0.3926, 0.5542], ["O", "8f", 0.0552, 0.2833, 0.444], ["O", "8f", 0.0568, 0.4642, 0.9204], ["O", "8f", 0.1256, 0.2106, 0.8896], ["O", "8f", 0.1375, 0.0453, 0.456], ["O", "8f", 0.1675, 0.0424, 0.7209], ["O", "8f", 0.2262, 0.3183, 0.6986]], "relaxed_in": "r²SCAN", "starting_structure": "a measured one from the Crystallography Open Database"}, "ground_state": {"method": "r²SCAN", "program": "dft", "energy_above_hull_meV_per_atom": 0, "magnetic_order": "ferromagnetic", "kind_of_order_is_decided_in_this_method": false}, "notes_on_the_results": {"notes": ["The anisotropy is not settled, since the spins' response to spin–orbit coupling comes out unstable. An unstable response may be the method's fault, or the calculated collinear order may be no minimum.", "The remaining notes are on the crystal's structure and ground state.", "Its Eu has a moment of about 6 μB, which marks it as trivalent, or nearly so. The real trivalent ion has no moment in its ground state, since its orbital moment, which is left out here, cancels its spin. r²SCAN also puts its one empty majority-spin 4f level at or just above the Fermi level, which closes any real gap or makes it far too narrow.", "The magnetic order is undecided, since the lowest states are too close to rank with confidence."]}, "run_times": {"this_calculation": ["r²SCAN single point with force-theorem magnetic anisotropy, stopped by an error, 3 runs (34 atoms, 45 k-points, spin-polarised): 1.9 to 4.8 min each on 16 vCPUs (AMD EPYC), summing to 9.0 min."]}}